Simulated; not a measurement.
{"subject": "Segregation of S in place of Al to the (101)[010] symmetric tilt boundary of CuAl2 (θ phase)", "series": ["Guests in place of Al at the (101)[010] symmetric tilt boundary of CuAl2 (θ phase), in which the guest changes", "S in place of Al at the grain boundaries of CuAl2 (θ phase), in which the boundary changes"], "method": "Plane-wave PAW r²SCAN, at a cutoff of 450 eV, with no spin–orbit coupling, zero-point energy or entropy. The periodic cell has 168 sites and one guest for every 0.92 nm² of the boundary, 9.8 Å from its images. Its size is fixed, and its second boundary, whose atoms are held, is 13.3 Å away. The learned potential PET-MAD proposed forms at the boundary from 42 starts. r²SCAN relaxed 6 of those forms, mostly the likeliest to be lowest. The perfect crystal, in a cell of 96 sites, was searched likewise. Throughout, the perfect crystal included, the guest replaces one Al atom. It may prefer another sort of site, which isn't compared here. A guest beside a vacancy wasn't tried, and a large one may lie lower there. Relaxations ran to 0.015 eV/Å, looser than the program's default, on 4 k-points with a Gaussian smearing of 0.25 eV. Each energy is a single point on 23 k-points, at a smearing of 0.15 eV, with a search for lower electronic states, extrapolated to no smearing. In those the program solves a few k-points and interpolates to the rest, which isn't its default, and the search's trials take a coarser mesh. The other cells' meshes are about as dense. The other methods are such single points on r²SCAN's lowest structures, scaled to their own volume of CuAl2: PBEsol (360 eV, lengths × 1.0011) and RPBE (360 eV, lengths × 1.0199). Neighbours are an element's atoms up to 1.25 times as far as its nearest. A segregation energy is a form's energy less that of the guest's lowest form in the perfect crystal, so a negative one means that the boundary binds it. Whether the guest would dissolve or precipitate isn't tested.", "known_errors": "In our tests on 6 cases in conducting compounds, twice the area moved the lowest segregation energy by 0.03 eV on average (3% of the mean size, and at most 0.05 eV), and the change in the work of separation by 0.02 eV on average (2% of the mean size, and at most 0.03 eV). Harder searches on other potentials found a form over 0.05 eV lower, in the bulk or at the boundary, in 1 of 20 random cases, and on the faces in 1 of 20. The wider cells were of NiAl, RuAl and TiN, the searches were in those, ZrN and TaN, and neither had a silicide or an antisite.", "lab_check": "Too few measurements could be compared to pass or fail our segregation energies in conducting compounds. Against the only one, a loosely measured free energy in NiAl, r²SCAN bound the guest too strongly, by 438% of the measured size.", "clean_boundary": {"method": "r²SCAN", "crystal": "θ phase", "disorientation_deg": 77.37, "energy_J_m2": 0.232, "excess_volume_A": 0.16, "work_of_separation_J_m2": 2.21, "roomiest_hole_radius_A": 1.97, "roomiest_hole_radius_in_the_bulk_A": 1.85, "repeat_in_coincidence_cells": 1, "found_by": "A search of 2,770 trials on interatomic potentials, ranked by the learned PET-MAD, varied the grains' slide, the boundary's number of atoms and its repeat, at the crystal's composition. r²SCAN relaxed the lowest candidates, and this is the lowest of those that ended soundly, or the simplest that ties with it. Another form lies within 3% of its energy."}, "in_the_perfect_crystal": [{"form": "in place of Al", "r²SCAN": {"site_without_the_guest": {"neighbours": "4 Cu at a mean 2.56 Å and 11 Al at a mean 3.04 Å", "Voronoi_volume_A3": 15.6}, "guest_off_that_site_A": 1.13, "guest_to_neighbours_A": {"Al": [2.36, 2.37, 2.41, 2.77], "Cu": [2.52, 2.52]}, "guest_Voronoi_volume_A3": 16.2, "largest_move_of_the_host_A": 0.28, "guest_Bader_charge_e": -1.6}}], "at_the_boundary": [{"form": "in place of Al, on the plane (the roomiest site)", "such_places_per_nm2": 4.34, "r²SCAN": {"site_without_the_guest": {"neighbours": "4 Cu at a mean 2.61 Å and 13 Al at a mean 3.23 Å", "Voronoi_volume_A3": 17.3}, "guest_off_that_site_A": 1.0, "guest_to_neighbours_A": {"Al": [2.33, 2.33, 2.48], "Cu": [2.7, 2.98]}, "guest_Voronoi_volume_A3": 18.0, "largest_move_of_the_host_A": 0.25, "guest_Bader_charge_e": -1.58, "segregation_energy_eV": -0.46}}, {"form": "off its site, on the plane, with one Al site (the tightest) left empty 1.5 Å away", "such_places_per_nm2": 4.34, "r²SCAN": {"site_without_the_guest": {"neighbours": "4 Cu at a mean 2.48 Å and 9 Al at a mean 2.94 Å", "Voronoi_volume_A3": 14.5}, "guest_off_that_site_A": 1.5, "guest_to_neighbours_A": {"Al": [2.22, 2.36, 2.36], "Cu": [2.52, 3.11, 3.12]}, "guest_Voronoi_volume_A3": 16.5, "largest_move_of_the_host_A": 0.56, "guest_Bader_charge_e": -1.66, "segregation_energy_eV": -0.22}}, {"form": "off its site, 1.5 Å from the plane, with one Al site left empty 1.5 Å away", "such_places_per_nm2": 8.67, "r²SCAN": {"site_without_the_guest": {"neighbours": "4 Cu at a mean 2.59 Å and 9 Al at a mean 2.98 Å", "Voronoi_volume_A3": 15.8}, "guest_off_that_site_A": 1.52, "guest_to_neighbours_A": {"Cu": [2.4], "Al": [2.4, 2.41, 2.41, 2.48]}, "guest_Voronoi_volume_A3": 16.9, "largest_move_of_the_host_A": 0.5, "guest_Bader_charge_e": -1.67, "segregation_energy_eV": -0.19}}, {"form": "in place of Al, 2.4 Å from the plane", "such_places_per_nm2": 8.67, "r²SCAN": {"site_without_the_guest": {"neighbours": "4 Cu at a mean 2.54 Å and 10 Al at a mean 3.04 Å", "Voronoi_volume_A3": 15.7}, "guest_off_that_site_A": 1.16, "guest_to_neighbours_A": {"Al": [2.36, 2.39, 2.71, 2.74], "Cu": [2.37, 2.47]}, "guest_Voronoi_volume_A3": 16.4, "largest_move_of_the_host_A": 0.27, "guest_Bader_charge_e": -1.49, "segregation_energy_eV": -0.17}}, {"form": "in place of Al, 0.3 Å from the plane", "such_places_per_nm2": 8.67, "r²SCAN": {"site_without_the_guest": {"neighbours": "4 Cu at a mean 2.58 Å and 11 Al at a mean 3.07 Å", "Voronoi_volume_A3": 16.3}, "guest_off_that_site_A": 1.34, "guest_to_neighbours_A": {"Al": [2.29, 2.3, 2.39], "Cu": [2.51]}, "guest_Voronoi_volume_A3": 17.6, "largest_move_of_the_host_A": 0.47, "guest_Bader_charge_e": -1.64, "segregation_energy_eV": -0.04}}], "lowest_form": {"segregation_energy_eV": {"r²SCAN": -0.46, "PBEsol": -0.41, "RPBE": -0.5}, "agreement": "The methods agree on the sign. In r²SCAN, PBEsol and RPBE the boundary binds the guest. They span 0.09 eV, or 18% of the largest."}, "cohesion": {"method": "The cell is parted at the weakest cut that was found for the clean boundary (others may be as weak) by 13 Å of vacuum, with a dipole correction, and relaxed. The change in the work of separation is the guest's energy on the faces less that in its lowest form at the boundary (Rice and Wang's measure), so a positive one strengthens it and a negative one embrittles it. This is ideal brittle parting, with no plasticity, and it matters only as far as the guest gathers there. r²SCAN relaxed 5 of the potential's forms on the faces.", "lab_check": "Too few measurements could be compared to pass or fail our changes to cohesion in conducting compounds. r²SCAN had the right sign for 0 of 2 guests that mechanical tests find to strengthen NiAl's boundaries, or for 2 of 2 with the guest left where the cut finds it. No other compound was checked.", "with_the_guest_in_its_lowest_form_on_or_just_under_either_face": {"form": "0.5 Å beyond the outermost plane of a face that ends in Al and Cu, with one Al site left empty 2.3 Å away", "r²SCAN": {"site_without_the_guest": {"neighbours": "3 Cu at a mean 2.50 Å and 6 Al at a mean 3.11 Å"}, "guest_off_that_site_A": 2.27, "guest_to_neighbours_A": {"Al": [2.28, 2.37, 2.39]}, "largest_move_of_the_host_A": 0.93, "guest_Bader_charge_e": -1.59, "change_in_work_function_eV": -0.03, "segregation_energy_eV": -1.36}, "change_in_work_of_separation_eV_per_guest": {"r²SCAN": -0.9, "PBEsol": -0.9, "RPBE": -0.97}, "at_this_coverage": {"r²SCAN": {"J_m2": -0.16, "percent_of_the_clean_work": -7.1}}, "agreement": "The methods agree on the sign. In r²SCAN, PBEsol and RPBE it lowers the work of separation of the boundary. They span 0.07 eV, or 7% of the largest."}, "with_the_guest_left_where_that_cut_finds_it": {"form": "1.4 Å beyond the outermost plane of a face that ends in Al and Cu, with one Al site left empty on the other face", "r²SCAN": {"site_without_the_guest": {"neighbours": "3 Cu at a mean 2.53 Å and 7 Al at a mean 3.00 Å"}, "guest_to_neighbours_A": {"Al": [2.25, 2.37], "Cu": [2.31]}, "largest_move_of_the_host_A": 0.69, "guest_Bader_charge_e": -1.38, "change_in_work_function_eV": 0.16, "segregation_energy_eV": -1.2}, "change_in_work_of_separation_eV_per_guest": {"r²SCAN": -0.73, "PBEsol": -0.61, "RPBE": -0.81}, "at_this_coverage": {"r²SCAN": {"J_m2": -0.13, "percent_of_the_clean_work": -5.7}}, "agreement": "The methods agree on the sign. In r²SCAN, PBEsol and RPBE it lowers the work of this parting, which isn't the easiest. They span 0.20 eV, or 25% of the largest."}}, "structure": {"about": "The lowest form at the boundary, relaxed in r²SCAN, in Å, from the guest outwards. The boundary is normal to z.", "cell": [[9.002, -3.842, 0.0], [6.001, 7.685, 0.0], [0.0, 0.0, 26.559]], "atoms": "S 0.00 0.00 0.00; Al 1.43 0.87 1.62; Al 1.43 0.87 -1.62; Al -0.70 2.38 0.00; Cu -2.59 0.78 0.00; Cu 0.38 -2.95 0.00; Al 2.51 -1.67 0.00; Al -1.74 1.65 -2.40; Al -1.74 1.65 2.40; Cu -2.64 -0.68 -2.03; Cu -2.64 -0.68 2.03; Al 1.32 -2.21 2.38; Al 1.33 -2.21 -2.39; Cu 3.42 0.87 0.00; Al -0.58 -0.72 3.53; Al -0.58 -0.72 -3.54; Cu 0.41 3.19 1.98; Cu 0.41 3.19 -1.98; Al -3.43 -1.71 0.00; Al -1.65 -3.08 1.63; Al 2.31 3.10 0.00; Al -1.66 -3.09 -1.63; Cu 3.44 -0.67 1.97; Cu 3.45 -0.67 -1.97; Cu 0.38 1.63 3.81; Cu 0.38 1.63 -3.81; Cu 0.41 4.74 0.00; Al 2.42 0.13 4.18; Al 2.42 0.13 -4.19; Cu 0.44 -4.50 -1.97; Cu 0.43 -4.50 1.97; Al -4.63 0.79 -1.62; Al -4.63 0.78 1.62; Al 2.34 -4.56 0.02; Cu -2.62 -2.21 -3.85; Cu -2.62 -2.21 3.85; Al 4.30 1.66 2.37; Al 4.31 1.66 -2.37; Al -1.64 4.66 1.59; Al -1.63 4.67 -1.59; Al 2.42 3.15 3.52; Al 2.42 3.15 -3.52; Al 5.39 -0.74 0.00; Al -3.58 0.14 -4.23; Al -3.58 0.13 4.23; Cu 3.40 -2.20 3.84; Cu 3.40 -2.20 -3.85; Al -0.58 -3.71 4.21; Al -0.57 -3.71 -4.21; Al -4.71 -2.19 2.36; Al -4.71 -2.19 -2.36; Cu 0.38 0.14 5.71; Cu 0.38 0.15 -5.72; Al -0.58 3.99 4.19; Al -0.58 3.99 -4.19; Al -1.65 1.65 5.38; Al -1.65 1.65 -5.38; Al 5.45 2.25 0.00; Al 1.34 -2.20 5.38; Al 1.34 -2.20 -5.38; Al 2.42 -4.53 3.52; Al 2.42 -4.53 -3.53; Al -1.66 -1.36 6.06; Al -1.67 -1.36 -6.07; Al 5.42 -0.68 3.52; Al 5.42 -0.68 -3.53; Al 1.33 2.48 6.05; Al 1.33 2.48 -6.05; Al 4.34 1.64 5.38; Al 4.33 1.64 -5.39; Cu -2.63 -3.71 5.73; Cu -2.63 -3.70 -5.73; Cu -2.62 3.99 5.72; Cu -2.62 3.99 -5.72; Al -4.67 -2.21 5.39; Al -4.67 -2.21 -5.39; Al 4.33 -1.35 -6.06; Al 4.34 -1.36 6.06; Cu 6.39 1.64 3.83; Cu 6.39 1.64 -3.84; Al 2.42 0.14 7.24; Al 2.42 0.14 -7.25; Cu 0.38 -1.36 7.59; Cu 0.38 -1.36 -7.59; Al -0.58 0.98 7.91; Al -0.58 0.99 -7.92; Cu -5.63 0.14 5.72; Cu -5.63 0.14 -5.73; Al -3.58 0.13 7.25; Al -3.58 0.14 -7.25; Al 1.33 -5.20 6.05; Al 1.33 -5.20 -6.06; Al -0.59 -3.70 7.25; Al -0.59 -3.71 -7.26; Al -0.58 3.98 7.24; Al -0.58 3.98 -7.25; Cu -2.62 2.48 7.58; Cu -2.63 2.48 -7.59; Cu 3.37 2.48 7.59; Cu 3.37 2.48 -7.59; Al 2.42 -2.85 7.92; Al 2.42 -2.85 -7.93; Al -3.59 -2.86 7.93; Al -3.59 -2.86 -7.93; Al -1.67 -1.36 9.10; Al -1.67 -1.36 -9.11; Al 1.33 2.48 9.11; Al 1.33 2.48 -9.11; Cu -5.63 -1.36 7.59; Cu -5.63 -1.36 -7.60; Al 5.42 0.99 7.92; Al 5.42 0.99 -7.92; Cu -2.63 0.99 9.47; Cu -2.63 0.99 -9.47; Al 1.33 -0.52 9.78; Al 1.33 -0.52 -9.79; Cu 0.37 -2.85 9.47; Cu 0.37 -2.86 -9.48; Cu 3.37 0.98 9.47; Cu 3.37 0.98 -9.47; Al 4.33 -1.36 -9.11; Al 4.34 -1.36 9.11; Al -1.67 3.32 9.78; Al -1.67 3.32 -9.79; Al 1.33 -5.20 9.10; Al 1.32 -5.20 -9.11; Cu 0.37 4.83 9.47; Cu 0.37 4.83 -9.48; Al -1.67 -4.37 9.78; Al -1.67 -4.37 -9.79; Al -4.66 -0.52 9.78; Al -4.67 -0.52 -9.79; Al -0.53 0.99 10.91; Al -0.53 0.99 -10.92; Al 2.47 -2.86 10.91; Al 2.47 -2.85 -10.92; Cu -2.66 -0.55 11.32; Cu -2.66 -0.55 -11.33; Cu 0.34 3.29 11.32; Cu 0.34 3.29 -11.33; Cu 3.34 -0.55 11.32; Al -3.53 -2.86 10.91; Cu 3.34 -0.55 -11.33; Al -3.53 -2.86 -10.92; Al -0.56 -1.99 11.71; Al -0.56 -1.99 -11.71; Al 2.44 1.85 11.71; Al 2.44 1.85 -11.71; Cu 0.34 -4.39 11.32; Cu 0.34 -4.39 -11.33; Al 5.47 0.98 10.91; Al 5.47 0.99 -10.92; Al -3.56 1.85 11.71; Al -3.56 1.85 -11.71; Al 1.45 -0.50 13.28; Al -1.62 0.37 13.28; Cu 0.41 1.75 13.28; Al -6.57 -1.99 11.71; Al -6.57 -1.99 -11.71; Cu -2.59 -2.09 13.28; Al -1.55 3.34 13.28; Al 1.38 -3.48 13.28; Cu 3.41 -2.09 13.28; Al 4.38 0.37 13.28; Al 1.38 4.21 13.28; Al -4.55 -0.50 13.28; Al -1.55 -4.34 13.28; Cu 6.41 1.75 13.28"}, "run_times": ["relaxations with the learned potential PET-MAD, which propose the guest's sites, 3 runs (96 to 168 atoms): 59 to 465 s each on 16 vCPUs (AMD EPYC, AMD EPYC 9755, Intel Xeon).", "r²SCAN relaxation, 22 runs (96 to 168 atoms): 84 to 563 s each on 8 vCPUs (AMD EPYC, Intel Xeon).", "r²SCAN single point, with a search for lower electronic states, in the DFT code, 2 runs (96 atoms): 326 to 375 s each on 8 vCPUs (AMD EPYC).", "PBEsol stresses of the perfect crystal, for its lattice, in the DFT code (6 atoms): 51 s on 16 vCPUs (AMD EPYC).", "PBEsol single point, with a search for lower electronic states, in the DFT code, 2 runs (96 atoms): 145 to 158 s each on 8 vCPUs (AMD EPYC, Intel Xeon).", "RPBE stresses of the perfect crystal, for its lattice, in the DFT code (6 atoms): 49 s on 16 vCPUs (AMD EPYC).", "RPBE single point, with a search for lower electronic states, in the DFT code, 2 runs (96 atoms): 138 to 387 s each on 8 vCPUs (AMD EPYC, Intel Xeon).", "r²SCAN single point, with a search for lower electronic states, in the DFT code, 8 runs (168 atoms): 26 to 68 s each on one H200.", "PBEsol single point, with a search for lower electronic states, in the DFT code, 4 runs (168 atoms): 16 to 22 s each on one H200.", "RPBE single point, with a search for lower electronic states, in the DFT code, 2 runs (168 atoms): 23 to 24 s each on one H100.", "RPBE single point, with a search for lower electronic states, in the DFT code, 3 runs (168 atoms): 18 to 42 s each on one H200.", "r²SCAN relaxation, 6 runs (168 atoms): 11 to 18 s each on one H100.", "r²SCAN single point, with a search for lower electronic states, in the DFT code, 2 runs (168 atoms): 40 to 41 s each on one H100.", "PBEsol single point, with a search for lower electronic states, in the DFT code (168 atoms): 23 s on one H100."]}